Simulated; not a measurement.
{"formula": "Ba2Ga6O11", "space_group": "Pnnm", "property": "electronic permittivity and Born charges", "method": {"name": "HSE06 perturbation theory, with the ions held, on the structure from r²SCAN", "program": "dft", "known_error": "In our tests of HSE06 on 19 crystals without moments, the electronic permittivity was typically 2% from the measured one, and at worst 35% too low."}, "notes": ["The indices and the reflectance, at normal incidence, hold well below the gap and above the vibrations, and the polarisability is by Clausius and Mossotti's relation. A single permittivity is a mean over directions, and the single index and the reflectance follow from the mean electronic permittivity. The principal indices are listed lowest first, and the birefringence is their spread.", "Tensors have x along a and y in the plane of a and b, and a Born tensor is that of the atom at its site's listed position, with a row for each direction of the field. An element's sites are numbered in the structure's order.", "The structure's stability wasn't tested in HSE06.", "The remaining notes are on the crystal's structure and ground state.", "The gap in r²SCAN is typically 20 to 30% too narrow, by our tests."], "structure": {"cell": {"a": 5.096, "b": 22.998, "c": 8.805}, "sites": [["Ba", "4g", 0.0335, 0.155, 0], ["Ba", "4g", 0.3936, 0.6402, 0], ["Ga", "2a", 0, 0, 0], ["Ga", "2c", 0, 0.5, 0], ["Ga", "4e", 0, 0, 0.3328], ["Ga", "8h", 0.0103, 0.4272, 0.3207], ["Ga", "8h", 0.1137, 0.2868, 0.2058], ["O", "4g", 0.0605, 0.2989, 0], ["O", "4g", 0.3275, 0.0546, 0], ["O", "4g", 0.3279, 0.456, 0], ["O", "8h", 0.0063, 0.6529, 0.3208], ["O", "8h", 0.0278, 0.7835, 0.2632], ["O", "8h", 0.1442, 0.951, 0.1633], ["O", "8h", 0.1777, 0.548, 0.1576]], "relaxed_in": "r²SCAN", "starting_structure": "a calculated one from the Materials Project"}, "values": {"electronic_permittivity": 3.31, "refractive_index": 1.82, "principal_refractive_indices": [1.814, 1.823, 1.823], "birefringence": 0.009, "reflectance_below_the_gap": 0.085, "electronic_polarisability_Å3_per_formula_unit": 26.8, "electronic_permittivity_tensor": [[3.32, 0, 0], [0, 3.29, 0], [0, 0, 3.32]], "born_charges_e": [{"site": "Ba1", "mean": 2.67, "tensor": [[2.61, -0.17, 0], [-0.09, 2.7, 0], [0, 0, 2.7]]}, {"site": "Ba2", "mean": 2.72, "tensor": [[2.56, 0, 0], [-0.03, 3.17, 0], [0, 0, 2.44]]}, {"site": "Ga1", "mean": 3.25, "tensor": [[3.44, -0.06, 0], [0.29, 3.0, 0], [0, 0, 3.31]]}, {"site": "Ga2", "mean": 3.13, "tensor": [[3.5, -0.01, 0], [0.27, 2.5, 0], [0, 0, 3.38]]}, {"site": "Ga3", "mean": 3.12, "tensor": [[3.37, 0.06, 0], [0.17, 2.51, 0], [0, 0, 3.48]]}, {"site": "Ga4", "mean": 2.8, "tensor": [[2.76, 0.02, 0.03], [0.18, 2.84, -0.17], [0.01, 0.08, 2.8]]}, {"site": "Ga5", "mean": 2.79, "tensor": [[2.71, 0.16, -0.01], [-0.17, 2.88, 0.14], [0.13, -0.02, 2.77]]}, {"site": "O1", "mean": -2.13, "tensor": [[-1.73, 0.1, 0], [0.2, -1.65, 0], [0, 0, -3.01]]}, {"site": "O2", "mean": -2.11, "tensor": [[-2.17, -0.29, 0], [-0.27, -1.81, 0], [0, 0, -2.34]]}, {"site": "O3", "mean": -2.12, "tensor": [[-2.25, 0.29, 0], [0.27, -1.97, 0], [0, 0, -2.15]]}, {"site": "O4", "mean": -2.04, "tensor": [[-1.78, 0.17, -0.14], [0.18, -2.62, 0.43], [-0.15, 0.44, -1.72]]}, {"site": "O5", "mean": -2.05, "tensor": [[-2.22, -0.25, -0.23], [-0.29, -2.17, -0.18], [-0.25, -0.2, -1.78]]}, {"site": "O6", "mean": -2.09, "tensor": [[-2.26, 0.48, -0.08], [0.42, -1.9, -0.12], [-0.11, -0.1, -2.11]]}, {"site": "O7", "mean": -2.08, "tensor": [[-2.15, 0.15, 0.19], [0.13, -1.89, -0.3], [0.2, -0.27, -2.19]]}]}, "ground_state": {"method": "r²SCAN", "program": "dft", "energy_above_hull_meV_per_atom": 0, "magnetic_order": "none"}, "run_times": {"this_property": ["HSE06 single point (76 atoms, 6 k-points): 53 s on 16 vCPUs (Intel Xeon).", "HSE06 DFPT permittivity and Born charges with their ground state (76 atoms, 6 k-points, further k-points of its own for the field's response): 14 min on 32 vCPUs (Intel Xeon).", "Together these used 7.8 vCPU-hours."]}}